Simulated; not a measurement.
{"formula": "MoTe2", "space_group": "R3m", "property": "point defect", "of": {"defect": "Ta on Mo's site"}, "method": {"name": "DD-RSH-CAM supercell at one k-point, with the atoms held where r²SCAN+rVV10 left them after a search in PBEsol, and corrected for its size", "program": "VASP 6.6.1, with our DFT code for the band gap and the permittivities, and pydefect 0.10.1 for the correction", "known_error": "Four deep acceptors' levels were 0.4 to 1.2 eV deeper than measured."}, "notes": ["Charges from +1 to −1 were calculated, in a supercell of 48 atoms whose images lie 10.8 Å apart. There, at one mean-value k-point, away from Γ, VASP relaxed seven defect structures with PBEsol, and then, with r²SCAN+rVV10, the best at each charge that the defect held. A relaxation stops, often at its first step in the second functional, once it is predicted to gain under 4 meV more in the first or 8 meV in the second, and that gain is counted. One that runs out of steps may have up to 50 meV left. The size correction (after Kumagai and Oba) uses a static permittivity of 9 to 20 by axis.", "Where Ta has a partly filled d or f shell, its levels are less sure, since its structures and spins are r²SCAN's, and a hybrid too can misplace such a shell.", "Only the nearest neighbours are listed, so longer bonds may be left out.", "The remaining notes are on the crystal's structure and ground state.", "Without spin–orbit coupling, a narrow gap in r²SCAN+rVV10 of a compound of Sb, Te, Hg or Tl can be too wide as well as too narrow."], "caution": "Some of these results are doubtful; see the notes after them.", "structure": {"cell": {"a": 3.546, "c": 21.336}, "sites": [["Mo", "3a", 0, 0, 0], ["Te", "3a", 0, 0, 0.2494], ["Te", "3a", 0, 0, 0.4174]], "relaxed_in": "r²SCAN+rVV10", "starting_structure": "a calculated one from the Alexandria database"}, "values": {"host_band_gap_eV": 1.18, "stable_charges": [0, -1], "transition_levels": [{"charges": "0/-1", "above_valence_band_eV": null, "below_conduction_band_eV": null}]}, "ground_state": {"method": "r²SCAN+rVV10", "program": "our DFT code", "energy_above_hull_meV_per_atom": 0, "magnetic_order": "none"}, "notes_on_the_results": {"notes": ["VASP then ran DD-RSH-CAM on two of the defect's structures and on the perfect cell, with the atoms held. Those are the states that were stable in r²SCAN or might become so, and the hybrid hasn't tested any other charge. The valence-band top is the perfect cell's highest level, moved by r²SCAN's step from its k-point to the true top, and the gap of 1.2 eV is DD-RSH-CAM's by our DFT code. These values leave out spin–orbit coupling, which narrows the ground state's gap by 0.02 eV. DD-RSH-CAM's share of exact exchange falls from 100% at short range to 6% at long range, which is the inverse of the crystal's electronic permittivity, and is half way between at 0.4 Å. Where a band edge is made of d levels whose shell isn't full, DD-RSH-CAM's gap can be far too wide: by 1 to 3 eV in the monoxides from MnO to NiO (Liu et al., 2020, J. Phys.: Condens. Matter 32, 015502). In our tests it is 0.7 eV too wide in TiO₂, whose shell is empty, and in LiCoO₂, whose cobalt has no moment, it is 6.5 eV where HSE06 gives 4.2.", "A carrier is widely spread in the hybrid. In so small a cell its exchange with itself and the size correction then make its level too deep, so that isn't settled. In our tests such acceptors came out 0.15 to 0.35 eV deeper than measured.", "As the Fermi level rises through the gap, the defect's charge goes from 0 to −1. (0/−1) isn't settled, and came out 0.16 eV above the valence-band top and 1.02 eV below the conduction-band bottom. No positive state was found to be stable in the gap.", "Counting from the valence-band top, the study from r²SCAN+rVV10's energies, in HSE06's gap of 1.2 eV, has (0/−1) shallow, about 0.078 eV from the valence-band top by a hydrogen-like model.", "At a charge of 0, with one unpaired electron and 42% of the atoms' spin on two Mo, it has 6 Te at 2.76 Å, where Mo had 6 Te at 2.72 Å. At a charge of −1, it has 6 Te at 2.77 Å, where Mo had 6 Te at 2.72 Å.", "At a charge of 0 a carrier has a wide orbital, which in so small a cell gains up to 0.12 eV too much by exchange with itself, so it may be bound that much less."]}, "run_times": {"this_property": ["Our DFT code, r²SCAN DFPT permittivity and Born charges with their ground state (3 atoms, 338 k-points, further k-points of its own for the field's response): 20 s on 4 vCPUs (AMD EPYC).", "Our DFT code, RPA@r²SCAN dielectric matrix at one q-point with its ground state (3 atoms, 16 k-points, 695 empty bands, 150 eV screening cutoff): 8 s on 4 vCPUs (AMD EPYC).", "Our DFT code, DD-RSH-CAM single point, 2 runs (3 atoms, 256 k-points): 26 to 37 s each on 16 vCPUs (AMD EPYC).", "Our DFT code, DD-RSH-CAM's screened stand-in single point with band energies (3 atoms, 256 k-points, bands at 4 k-points): 60 s on 16 vCPUs (AMD EPYC).", "Our DFT code, r²SCAN single point, 2 runs (3 atoms): 6 s (196 k-points) and 7 s (578 k-points) on 4 vCPUs (AMD EPYC).", "Our DFT code, r²SCAN single point with band energies, 3 runs (3 atoms): from 7 s (196 k-points, bands at 95 k-points) to 7 s (256 k-points, bands at 4 k-points) on 4 vCPUs (AMD EPYC), summing to 21 s.", "Our DFT code, HSE06 single point with band energies (3 atoms, 256 k-points, bands at 4 k-points): 49 s on 16 vCPUs (AMD EPYC).", "Our DFT code, r²SCAN DFPT Γ-point phonons, permittivity and Born charges with their ground state (3 atoms, 338 k-points, further k-points of its own for the field's response): 42 s on 4 vCPUs (AMD EPYC).", "pydefect, finite-size charge corrections, 8 runs: 2 to 5 s each on 4 vCPUs, summing to 27 s.", "Its runs, timed or not, include those on the perfect crystal, and the semilocal search for the defect's structures."]}}